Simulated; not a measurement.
{"series": "Permittivity and gap: rutile TiO₂ with 1 Al for Ti and 1 Ta for Ti in 8 formula units, in the lowest arrangement found, as a (hkl) film clamped to the lattice of SnO₂", "what_changes": "the film's plane", "about": "These values are gathered from the members' own records, and the series may have further members that aren't given here. A pair of members is compared in the methods that have both. The methods disagree on it if two put it in opposite orders, each by more than any stated margin, and it's otherwise too close to tell if one is within that margin. Signs are counted likewise. A percentage is null where the mean size is within the margin. Agreement between methods doesn't show that they're right.", "quantities": [{"quantity": "1000 over the static permittivity normal to the film", "methods_and_checks": ["DFT in VASP at 0 K, in small ordered cells, from structures that the learned potential PET-MAD proposed. Each functional has its own relaxations. A ferroelectric cell's permittivity is that of one frozen domain. So a dopant or strain that makes it more polar can lower it here, and yet raise it at room temperature, by bringing the Curie point nearer. No such permittivity has a check against measurements. Of the checks against measurements that bear on such cells, r²SCAN+rVV10 passed 1 and missed 4, as the members' records say. It missed the check of changes with doping and alloying. A doped cell is one arrangement in one shape of cell, either of which can decide the sign of a change. Undoped rutile TiO₂ is much too soft here. Its permittivity in r²SCAN+rVV10 is about 270 along a and 440 along c, against a measured 90 and 167 at room temperature, and 115 and 251 at 4 K (Samara and Peercy). So it probably turns polar too readily with strain or dopants. In PBEsol even the stress-free crystal distorts, by its vibration at (½, ½, ¼), which the real one doesn't."], "members": [{"member": "(101)", "note": "As the cell repeats, its added Al and Ta atoms form endless rows of sites under 4.7 Å apart. By formal charges, its ions' shifts give a polarisation in µC/cm² of 5.4 in r²SCAN+rVV10, 6.3 in PBEsol and 5 in the LDA. Its own record lists a doubt.", "r²SCAN+rVV10": 10.3, "PBEsol": 11.8, "LDA": 11.3}, {"member": "(110)", "note": "As the cell repeats, its added Al and Ta atoms form endless rows of sites under 4.7 Å apart. By formal charges, its ions' shifts give a polarisation in µC/cm² of 43.6 in r²SCAN+rVV10, 50.8 in PBEsol and 48.7 in the LDA. Its own record lists a doubt.", "r²SCAN+rVV10": 13.0, "PBEsol": 12.7, "LDA": 12.8}], "agreement": {"margin": 0.4, "all methods": {"on_each_member's_sign": {"agree": 2, "disagree": 0}, "on_each_pair's_order": {"agree": 1, "disagree": 0}}, "PBEsol against r²SCAN+rVV10": {"on_each_member's_sign": {"agree": 2, "disagree": 0}, "on_each_pair's_order": {"agree": 1, "disagree": 0}, "mean_difference": 0.6, "mean_absolute_difference_as_percent_of_the_mean_size": 7.7, "mean_absolute_difference_in_changes_between_members_as_percent_of_their_mean_size": 66.7}, "LDA against r²SCAN+rVV10": {"on_each_member's_sign": {"agree": 2, "disagree": 0}, "on_each_pair's_order": {"agree": 1, "disagree": 0}, "mean_difference": 0.4, "mean_absolute_difference_as_percent_of_the_mean_size": 5.2, "mean_absolute_difference_in_changes_between_members_as_percent_of_their_mean_size": 44.4}}}, {"quantity": "1000 over the mean static permittivity", "methods_and_checks": ["DFT in VASP at 0 K, in small ordered cells, from structures that the learned potential PET-MAD proposed. Each functional has its own relaxations. A ferroelectric cell's permittivity is that of one frozen domain. So a dopant or strain that makes it more polar can lower it here, and yet raise it at room temperature, by bringing the Curie point nearer. No such permittivity has a check against measurements. Of the checks against measurements that bear on such cells, r²SCAN+rVV10 passed 1 and missed 4, as the members' records say. It missed the check of changes with doping and alloying. A doped cell is one arrangement in one shape of cell, either of which can decide the sign of a change. Undoped rutile TiO₂ is much too soft here. Its permittivity in r²SCAN+rVV10 is about 270 along a and 440 along c, against a measured 90 and 167 at room temperature, and 115 and 251 at 4 K (Samara and Peercy). So it probably turns polar too readily with strain or dopants. In PBEsol even the stress-free crystal distorts, by its vibration at (½, ½, ¼), which the real one doesn't."], "members": [{"member": "(101)", "note": "As the cell repeats, its added Al and Ta atoms form endless rows of sites under 4.7 Å apart. By formal charges, its ions' shifts give a polarisation in µC/cm² of 5.4 in r²SCAN+rVV10, 6.3 in PBEsol and 5 in the LDA. Its own record lists a doubt.", "r²SCAN+rVV10": 7.6, "PBEsol": 10.7, "LDA": 8.9}, {"member": "(110)", "note": "As the cell repeats, its added Al and Ta atoms form endless rows of sites under 4.7 Å apart. By formal charges, its ions' shifts give a polarisation in µC/cm² of 43.6 in r²SCAN+rVV10, 50.8 in PBEsol and 48.7 in the LDA. Its own record lists a doubt.", "r²SCAN+rVV10": 12.0, "PBEsol": 12.3, "LDA": 12.9}], "agreement": {"margin": 0.4, "all methods": {"on_each_member's_sign": {"agree": 2, "disagree": 0}, "on_each_pair's_order": {"agree": 1, "disagree": 0}}, "PBEsol against r²SCAN+rVV10": {"on_each_member's_sign": {"agree": 2, "disagree": 0}, "on_each_pair's_order": {"agree": 1, "disagree": 0}, "mean_difference": 1.7, "mean_absolute_difference_as_percent_of_the_mean_size": 17.3, "mean_absolute_difference_in_changes_between_members_as_percent_of_their_mean_size": 63.6}, "LDA against r²SCAN+rVV10": {"on_each_member's_sign": {"agree": 2, "disagree": 0}, "on_each_pair's_order": {"agree": 1, "disagree": 0}, "mean_difference": 1.1, "mean_absolute_difference_as_percent_of_the_mean_size": 11.2, "mean_absolute_difference_in_changes_between_members_as_percent_of_their_mean_size": 9.1}}}, {"quantity": "the permittivity between fields of ±1 MV/cm normal to the film", "methods_and_checks": ["DFT in VASP at 0 K, in small ordered cells, from structures that the learned potential PET-MAD proposed. Each functional has its own relaxations. Of the checks against measurements that bear on such cells, r²SCAN+rVV10 passed none and missed 1, as the members' records say. A doped cell is one arrangement in one shape of cell, either of which can decide the sign of a change."], "members": [{"member": "(101)", "note": "As the cell repeats, its added Al and Ta atoms form endless rows of sites under 4.7 Å apart. Its own record lists a doubt.", "r²SCAN+rVV10": 96.2, "PBEsol": 96.1, "LDA": 86.8}, {"member": "(110)", "note": "As the cell repeats, its added Al and Ta atoms form endless rows of sites under 4.7 Å apart. Its own record lists a doubt.", "r²SCAN+rVV10": 75.0, "PBEsol": 67.8, "LDA": 69.2}], "agreement": {"margin": 2.6, "all methods": {"on_each_member's_sign": {"agree": 2, "disagree": 0}, "on_each_pair's_order": {"agree": 1, "disagree": 0}}, "PBEsol against r²SCAN+rVV10": {"on_each_member's_sign": {"agree": 2, "disagree": 0}, "on_each_pair's_order": {"agree": 1, "disagree": 0}, "mean_difference": -3.65, "mean_absolute_difference_as_percent_of_the_mean_size": 4.3, "mean_absolute_difference_in_changes_between_members_as_percent_of_their_mean_size": 33.5}, "LDA against r²SCAN+rVV10": {"on_each_member's_sign": {"agree": 2, "disagree": 0}, "on_each_pair's_order": {"agree": 1, "disagree": 0}, "mean_difference": -7.6, "mean_absolute_difference_as_percent_of_the_mean_size": 8.9, "mean_absolute_difference_in_changes_between_members_as_percent_of_their_mean_size": 17.0}}}, {"quantity": "the gap, in eV", "methods_and_checks": ["DFT in VASP at 0 K, in small ordered cells, from structures that the learned potential PET-MAD proposed. Each functional has its own relaxations, but for the hybrids and any G₀W₀, which are on the r²SCAN+rVV10 structures. Of the checks against measurements that bear on such cells, HSE06 passed 1 and missed none, as the members' records say. A doped cell is one arrangement in one shape of cell, either of which can decide the sign of a change."], "members": [{"member": "(101)", "note": "As the cell repeats, its added Al and Ta atoms form endless rows of sites under 4.7 Å apart. Its own record lists a doubt.", "r²SCAN+rVV10": 2.49, "PBEsol": 2.19, "LDA": 2.08, "HSE06": 3.68, "dielectric-dependent hybrid": 3.57}, {"member": "(110)", "note": "As the cell repeats, its added Al and Ta atoms form endless rows of sites under 4.7 Å apart. Its own record lists a doubt.", "r²SCAN+rVV10": 2.42, "PBEsol": 2.1, "LDA": 2.07, "HSE06": 3.59, "dielectric-dependent hybrid": 3.46}], "agreement": {"margin": 0.02, "all methods": {"on_each_member's_sign": {"agree": 2, "disagree": 0}, "on_each_pair's_order": {"agree": 0, "disagree": 0, "too_close_to_tell": 1}}, "PBEsol against r²SCAN+rVV10": {"on_each_member's_sign": {"agree": 2, "disagree": 0}, "on_each_pair's_order": {"agree": 1, "disagree": 0}, "mean_difference": -0.31, "mean_absolute_difference_as_percent_of_the_mean_size": 12.6, "mean_absolute_difference_in_changes_between_members_as_percent_of_their_mean_size": 28.6}, "LDA against r²SCAN+rVV10": {"on_each_member's_sign": {"agree": 2, "disagree": 0}, "on_each_pair's_order": {"agree": 0, "disagree": 0, "too_close_to_tell": 1}, "mean_difference": -0.38, "mean_absolute_difference_as_percent_of_the_mean_size": 15.5, "mean_absolute_difference_in_changes_between_members_as_percent_of_their_mean_size": 85.7}, "HSE06 against r²SCAN+rVV10": {"on_each_member's_sign": {"agree": 2, "disagree": 0}, "on_each_pair's_order": {"agree": 1, "disagree": 0}, "mean_difference": 1.18, "mean_absolute_difference_as_percent_of_the_mean_size": 48.1, "mean_absolute_difference_in_changes_between_members_as_percent_of_their_mean_size": 28.6}, "dielectric-dependent hybrid against r²SCAN+rVV10": {"on_each_member's_sign": {"agree": 2, "disagree": 0}, "on_each_pair's_order": {"agree": 1, "disagree": 0}, "mean_difference": 1.06, "mean_absolute_difference_as_percent_of_the_mean_size": 43.2, "mean_absolute_difference_in_changes_between_members_as_percent_of_their_mean_size": 57.1}}}]}